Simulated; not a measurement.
{"formula": "Mg3Al2Si3O12", "space_group": "Ia-3d", "property": "the electronic and static permittivities, Born charges and optical vibrations at Γ", "method": {"name": "the dielectric response, starting from the crystal as relaxed in revPBE", "program": "our DFT code", "run_in": "revPBE", "as_run": ["Our DFT code calculated the response to a field and the vibrations at Γ by perturbation theory in revPBE, for the relaxed crystal."], "by_quantity": ["birefringence: revPBE, of the electrons alone, at long wavelengths; in size", "refractive index: revPBE, of the electrons alone, at long wavelengths"], "in_general": "Perturbation theory gives the electronic permittivity and, except in most magnets, the Born charges. Where it can't take the ground state's functional, another stands in. Harmonic vibrations give the ions' part. Against measurements, r²SCAN's electronic permittivity was typically 5% off (HSE06's 2%), at worst 31% high or 66% low, and the top frequency 3%. Across 120 crystals, r²SCAN's static permittivity was typically 4% off below 20, and 21% above. Our DFT code gives the electrons' response and force constants. A repeat uses VASP. Our own scripts take slopes where runs give only forces or Berry phases, impose symmetry and sum rules, find the modes, and apply Gonze and Lee's formulas."}, "notes": ["Our DFT code calculated the response to a field and the vibrations at Γ by perturbation theory in revPBE, for the relaxed crystal."], "values": {"electronic_permittivity": 3.09, "static_permittivity": 17.0, "refractive_index": 1.758, "birefringence": 0, "lowest_optical_vibration_at_Γ_in_cm⁻¹": 88, "highest_vibration_at_Γ_without_the_longitudinal_shift_in_cm⁻¹": 1005, "highest_vibration_at_Γ_with_the_longitudinal_shift_in_cm⁻¹": 1005}, "structure": {"cell": {"a": 11.65}, "sites": [["Mg", "24c", 0.125, 0, 0.25], ["Al", "16a", 0, 0, 0], ["Si", "24d", 0.375, 0, 0.25], ["O", "96h", 0.0327, 0.5495, 0.3465]], "relaxed_in": "revPBE", "starting_structure": "a measured one from the Crystallography Open Database"}, "notes_on_the_results": {"notes": ["Electronic permittivity ε∞, with the ions held: 3.09. Well below the gap and above the vibrations, the mean gives a refractive index of 1.758.", "Born charges in e, as means over directions: Mg +2.29 (principal values +1.98, +2.44 and +2.46), Al +3.15 (principal values +2.74, +3.36 and +3.36), Si +3.05, O −1.86 (principal values −2.44, −1.59 and −1.55).", "Static permittivity, with the ions free and the cell held: 17.0. Of the 13.9 that the ions add to the mean, 6.59 comes from the vibration at 101 cm⁻¹ (kinetic energy 80% Mg), 2.38 from that at 174 cm⁻¹ (77% Mg and 14% O) and 1.51 from that at 423 cm⁻¹ (61% Al and 34% O). The polar vibrations' mean frequency, weighted by what each adds and taken over inverse squares, is 135 cm⁻¹.", "Optical vibrations at Γ, without the longitudinal shift, run from 88 to 1005 cm⁻¹, and number 237. The lowest one's kinetic energy is 82% Mg and 16% O, and the highest one's 62% O and 37% Si. With the field that a long polar wave brings, the polar vibrations reach 994 cm⁻¹ at most, so the highest frequency is still the 1005 of one that isn't polar."]}, "run_times": {"this_calculation": ["Our DFT code, revPBE DFPT Γ-point phonons, permittivity and Born charges with their ground state (80 atoms, 3×3×3 k-mesh, 3×3×3 k-mesh for the density and further k-points of its own for the field's response): 2.5 min on 16 vCPUs (AMD EPYC)."]}}